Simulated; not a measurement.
{"guest": "Nb", "face": "TaSi₂(10-12)", "about": "Nb in place of Si, from the face inwards. That bears on whether it gathers at the face of a growing film of TaSi2, or is buried in it. The face was cut from the crystal with a = 4.80, c = 6.59 Å, with Si outermost.", "method": "Plane-wave PAW DFT in VASP 6.6.1, with its usual datasets at 450 eV. rev-vdW-DF2 made the structures, from the proposals of the learned potential PET-MAD. RPBE, BEEF-vdW and r²SCAN+rVV10 are single points on those, with all lengths scaled to each one's own lattice. The face is an ideal one, in a small cell with no other defect, and energies are electronic unless they say otherwise. The slab is Ta24Si52, 10.2 Å thick with its lowest 24 atoms held, in a cell of 1.02 nm² by 23.9 Å. Its k-mesh is 2×2 shifted for structures and 4×3 shifted for energies, which are extrapolated from a Gaussian smearing of 0.2 eV, and have a dipole correction. The slab's runs have no spin, and each state was tested for a magnet from one start in rev-vdW-DF2. As the clean slab relaxed, an atom moved by 0.37 Å from the ideal cut. Against rev-vdW-DF2's, lengths are +0.6% in RPBE, +0.0% in BEEF-vdW, -0.5% in r²SCAN+rVV10. The guest is counted from solid Nb, and the atom that it replaces from solid Si, which needn't be in equilibrium with this compound.", "search": "One Si atom was replaced in each of 4 of its planes. At each site, PET-MAD relaxed 32 starts up to 1.5 Å off the site, and DFT the lowest one or two that stayed within 2.4 Å of it and left the other atoms on theirs. Any structure in which whole planes of the film had slid was set aside, even if lower, since these values are for the unfaulted film. The guest may be lower between the atoms, on top of the face, or where a neighbour has filled the site, none of which is sought here, and nor is any barrier.", "known_errors": ["Our check against measurements, mostly quoted ones, had only lone atoms in pure metals, with no halogen and only two on a lattice site. It added the interstitials' zero-point energies. For the deepest H's energy against the enthalpy of solution in the bulk, in 14 cases (H), rev-vdW-DF2 was off by a mean 0.11 eV (24% of their mean size), and by 21% in the changes between them, which met our mark. The first figure is 42% in RPBE, 52% in BEEF-vdW and 23% in r²SCAN+rVV10. For the face's state against the deepest, beside the enthalpy of segregation, in 15 cases (C, S, Si and H), rev-vdW-DF2 was off by a mean 0.29 eV (23% of their mean size), and by 56% in the changes between them, which missed our mark. The first figure is 25% in RPBE, 25% in BEEF-vdW and 30% in r²SCAN+rVV10. Those on a lattice site were off by 0.70 eV (50%) and 0.75 eV (79%), against measurements that we had marked beforehand as weak.", "In random samples, the differences between a case's states and tops moved by a mean 0.01 eV (1% of their mean size) and at most 0.10 eV, in 174 cases, with two more k-points each way in rev-vdW-DF2. Lone atoms' formation energies then moved by a mean 0.01 eV (1% of their mean size) and at most 0.14 eV, in 171 cases. The Bader charges' grid wasn't tested.", "Our DFT code, a second code with its own datasets, differed on the energies between states and tops by a mean 0.02 eV (1% of their mean size) and at most 0.14 eV, in 122 cases, and in r²SCAN+rVV10 by a mean 0.02 eV (1% of their mean size) and at most 0.15 eV, in 122 cases. It didn't repeat the formation energies.", "On lattice sites, a larger slab moved those differences in rev-vdW-DF2 by a mean 0.11 eV (13% of their mean size) and at most 0.53 eV, in 18 cases, and the formation energies by a mean 0.09 eV (5% of their mean size) and at most 0.59 eV, in 20 cases.", "Between the atoms, a larger slab moved those differences in rev-vdW-DF2 by a mean 0.08 eV (4% of their mean size) and at most 0.37 eV, in 9 cases, and the formation energies by a mean 0.05 eV (4% of their mean size) and at most 0.20 eV, in 9 cases.", "With three times the starts, on the same potential, 1 of 119 states and 1 of 15 tops were new or over 0.05 eV lower."], "sites": [{"site_under_the_outermost_atoms_Å": 0.0, "the_guest_lies": "in the site", "formation_energy_eV": {"rev-vdW-DF2": 1.83, "RPBE": 1.7, "BEEF-vdW": 1.73, "r²SCAN+rVV10": 1.84, "range": "0.14 eV, 8% of their mean size", "signs": "agree"}, "energy_over_that_at_4.2_Å_eV": {"rev-vdW-DF2": -0.02, "RPBE": -0.1, "BEEF-vdW": -0.14, "r²SCAN+rVV10": -0.06, "range": "0.12 eV, of values near zero", "signs": "too near zero to tell"}, "in_rev-vdW-DF2": {"move_off_the_site_Å": 0.79, "height_over_the_clean_face's_outermost_atoms_Å": 0.31, "nearest_neighbours_Å": {"Si": [2.52, 2.62, 3.02], "Ta": [2.64, 2.76, 3.32]}, "bader_charge_e": 0.37, "largest_move_of_a_film_atom_Å": 0.2, "it_and_its_neighbours_Å": "Nb 0.00 0.00 0.31; Si -0.78 -0.37 -2.06; Si -0.77 -2.44 -0.24; Ta 1.61 -1.38 -1.25; Ta -2.03 1.50 -0.81; Si 0.38 2.52 -1.29; Ta 2.78 1.46 -0.78"}}, {"site_under_the_outermost_atoms_Å": 0.4, "the_guest_lies": "in the site", "formation_energy_eV": {"rev-vdW-DF2": 1.65, "RPBE": 1.51, "BEEF-vdW": 1.53, "r²SCAN+rVV10": 1.61, "range": "0.14 eV, 9% of their mean size", "signs": "agree"}, "energy_over_that_at_4.2_Å_eV": {"rev-vdW-DF2": -0.2, "RPBE": -0.29, "BEEF-vdW": -0.34, "r²SCAN+rVV10": -0.29, "range": "0.14 eV, 50% of their mean size", "signs": "agree"}, "in_rev-vdW-DF2": {"move_off_the_site_Å": 0.4, "height_over_the_clean_face's_outermost_atoms_Å": -0.06, "nearest_neighbours_Å": {"Si": [2.6, 2.75, 2.75], "Ta": [2.76, 2.77, 3.12]}, "bader_charge_e": 0.41, "largest_move_of_a_film_atom_Å": 0.28, "it_and_its_neighbours_Å": "Nb 0.00 0.00 -0.06; Si 0.87 -0.71 -2.41; Si -0.25 2.08 -1.85; Si 0.91 -2.56 -0.53; Ta 2.17 1.20 -1.26; Ta -1.50 -1.76 -1.57; Ta -2.65 1.18 -1.22"}}, {"site_under_the_outermost_atoms_Å": 1.9, "the_guest_lies": "in the site", "formation_energy_eV": {"rev-vdW-DF2": 1.72, "RPBE": 1.7, "BEEF-vdW": 1.76, "r²SCAN+rVV10": 1.79, "range": "0.09 eV, 5% of their mean size", "signs": "agree"}, "energy_over_that_at_4.2_Å_eV": {"rev-vdW-DF2": -0.13, "RPBE": -0.1, "BEEF-vdW": -0.11, "r²SCAN+rVV10": -0.11, "range": "0.03 eV, 27% of their mean size", "signs": "agree"}, "in_rev-vdW-DF2": {"move_off_the_site_Å": 0.22, "height_over_the_clean_face's_outermost_atoms_Å": -2.01, "nearest_neighbours_Å": {"Ta": [2.64, 2.73, 2.79, 2.8, 2.81], "Si": [2.68, 2.68, 2.7, 2.74, 2.76, 3.2, 3.22]}, "bader_charge_e": 0.51, "largest_move_of_a_film_atom_Å": 0.2, "it_and_its_neighbours_Å": "Nb 0.00 0.00 -2.01; Ta -1.25 1.86 -0.61; Si 1.21 0.98 0.17; Si -1.16 -2.04 -3.29; Si 0.01 -2.15 -0.37; Ta 1.26 -0.99 -4.22; Si 2.36 1.05 -2.92; Si -2.41 1.06 -2.85; Ta 2.40 -1.11 -1.12; Ta 0.00 2.18 -3.77; Ta -2.42 -1.18 -1.20; Si -1.22 0.16 -4.96; Si 1.16 2.94 -1.38"}}, {"site_under_the_outermost_atoms_Å": 4.2, "the_guest_lies": "in the site", "formation_energy_eV": {"rev-vdW-DF2": 1.84, "RPBE": 1.8, "BEEF-vdW": 1.87, "r²SCAN+rVV10": 1.9, "range": "0.10 eV, 5% of their mean size", "signs": "agree"}, "in_rev-vdW-DF2": {"move_off_the_site_Å": 0.25, "height_over_the_clean_face's_outermost_atoms_Å": -3.99, "nearest_neighbours_Å": {"Si": [2.66, 2.68, 2.7, 2.75, 2.83, 3.14, 3.17], "Ta": [2.7, 2.74, 2.75, 2.82, 2.91]}, "bader_charge_e": 0.56, "largest_move_of_a_film_atom_Å": 0.27, "it_and_its_neighbours_Å": "Nb 0.00 0.00 -3.99; Si 0.18 2.54 -3.22; Si 0.03 -2.11 -2.34; Ta 0.11 0.37 -1.32; Si 1.32 -1.80 -5.50; Ta -2.40 -1.07 -3.23; Ta -1.10 -0.80 -6.38; Si -2.33 1.08 -4.98; Ta 2.51 -1.07 -3.28; Si 2.41 1.10 -4.97; Ta 0.11 2.24 -5.86; Si -2.24 1.41 -2.31; Si -1.07 -2.93 -4.56"}}], "run_times": ["rev-vdW-DF2 single points on a crystal at several volumes in VASP, 3 runs (1 to 9 atoms): 382 to 716 s each on 16 vCPUs (AMD EPYC).", "RPBE single points on a crystal at several volumes in VASP, 3 runs (1 to 9 atoms): 23 to 119 s each on 16 vCPUs (AMD EPYC, Intel Xeon).", "BEEF-vdW single points on a crystal at several volumes in VASP, 3 runs (1 to 9 atoms): 380 to 758 s each on 16 vCPUs (AMD EPYC).", "r²SCAN+rVV10 single points on a crystal at several volumes in VASP, 3 runs (1 to 9 atoms): 96 to 454 s each on 16 vCPUs (AMD EPYC).", "a search with the learned potential PET-MAD, 5 runs (76 atoms): 59 to 114 s each on 16 vCPUs (AMD EPYC).", "rev-vdW-DF2 relaxation of a slab in VASP, with the learned potential PET-MAD choosing the steps, 7 runs (76 atoms): 544 to 1,213 s each on 16 vCPUs (AMD EPYC, Intel Xeon).", "rev-vdW-DF2 single point on a slab in VASP, with Bader's charges by critic2, 5 runs (76 atoms): 566 to 670 s each on 16 vCPUs (AMD EPYC, Intel Xeon).", "RPBE, BEEF-vdW and r²SCAN+rVV10 single points on a slab in VASP, 5 runs (76 atoms): 2,174 to 3,692 s each on 16 vCPUs (AMD EPYC, Intel Xeon).", "rev-vdW-DF2 test for spin in VASP, 5 runs (76 atoms): 762 to 1,315 s each on 16 vCPUs (AMD EPYC, Intel Xeon)."]}